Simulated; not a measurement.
{"formula": "ZnInGaO4", "space_group": "R3m", "property": "point defect", "of": {"defect": "Nb on Ga's site"}, "method": {"name": "HSE06 supercell at one k-point, with the atoms relaxed from where r²SCAN left them after a search in PBEsol, and corrected for its size, with r²SCAN's changes of energy in a larger supercell of 175 atoms", "program": "VASP 6.6.1, with our DFT code for the band gap and the permittivities, and pydefect 0.10.1 for the correction", "known_error": "Twelve levels of V to Ni in five semiconductors, none an oxide or halide, lay 0.2 eV too near the valence band on average and up to 0.75; those tests had no larger supercell, no relaxation in the hybrid and no 4d or 5d guest. This method failed a later check on impurities of many sorts, though it would have passed without the cases in Ge. It missed 11 of 52 measured levels, and we allowed at most a fifth. With each missed one put at a band edge, it was off by 17% of the gap on average, and a guess of mid-gap by 24%. That leaves out 54 more, which it hadn't settled or hadn't been run for. Of the 33 in hosts other than Ge it missed 2, and was off by 9%, against that guess's 24%."}, "notes": ["Charges from +2 to 0 were calculated, in a supercell of 63 atoms whose images lie 9.9 Å apart. There, at one mean-value k-point, away from Γ, VASP relaxed eleven defect structures with PBEsol, and then, with r²SCAN, the best at each charge that the defect held. A relaxation stops, often at its first step in the second functional, once it is predicted to gain under 4 meV more in the first or 8 meV in the second, and that gain is counted. One that runs out of steps may have up to 50 meV left. The size correction (after Kumagai and Oba) uses a static permittivity of 9.4 to 13.0 by axis.", "Where Nb has a partly filled d or f shell, its levels are less sure, since its starting structures and spins come from semilocal functionals, and a hybrid too can misplace such a shell.", "Each charge's spin was chosen at a k-point that splits degenerate levels, and in PBEsol unless another came close there, so a higher one may be the true one. Only the nearest neighbours are listed, so longer bonds may be left out.", "The remaining notes are on the crystal's structure and ground state.", "The gap of an oxide of Zn, Cd, In or tetravalent Sn in r²SCAN is often half the real one."], "caution": "Some of these results are doubtful; see the notes after them.", "structure": {"cell": {"a": 3.311, "c": 25.764}, "sites": [["Zn", "3a", 0, 0, 0], ["In", "3a", 0, 0, 0.2157], ["Ga", "3a", 0, 0, 0.4316], ["O", "3a", 0, 0, 0.0977], ["O", "3a", 0, 0, 0.3553], ["O", "3a", 0, 0, 0.5074], ["O", "3a", 0, 0, 0.9235]], "relaxed_in": "r²SCAN", "starting_structure": "a calculated one from the Materials Project"}, "values": {"host_band_gap_eV": 3.03, "stable_charges": null, "transition_levels": [{"charges": "+2/+1", "above_valence_band_eV": null, "below_conduction_band_eV": null}, {"charges": "+1/0", "above_valence_band_eV": null, "below_conduction_band_eV": null}]}, "ground_state": {"method": "r²SCAN", "program": "our DFT code", "energy_above_hull_meV_per_atom": 22, "magnetic_order": "none"}, "notes_on_the_results": {"notes": ["VASP then relaxed the perfect cell and two of the defect's structures in HSE06, on the same lattice. The perfect cell's atoms moved by up to 0.02 Å, which gained 0.02 eV, and the defect's structures were given the same moves beforehand. The valence-band top is the perfect cell's highest level, moved by r²SCAN's step from its k-point to the true top. The gap of 3.03 eV is HSE06's by our DFT code on r²SCAN's structure, plus the 0.02 eV by which relaxing widened it at the cell's k-point.", "With r²SCAN, VASP also relaxed the states that are stable or nearly so in a larger supercell, of 175 atoms whose images lie 12.8 Å apart, and corrected them likewise. That changed their energies by 0.00 eV at +2 and −0.03 eV at +1. HSE06 wasn't run in that cell, and its energies at those charges are given the same changes.", "As the Fermi level rises through the gap, the defect's charge seems to go from +2 to +1, then 0. (+2/+1) isn't settled: at a charge of +1, the study in r²SCAN, with self-interaction taken out, traps its electron, and the hybrid binds it less than that study does, and by under 0.6 eV if at all, starting from a structure from that study. (+1/0) isn't settled: at a charge of +1, the study in r²SCAN, with self-interaction taken out, traps its electron, and the hybrid binds it less than that study does, and by under 0.6 eV if at all, starting from a structure from that study. It isn't known whether the defect can turn negative.", "Counting from the valence-band top, the study from r²SCAN's energies, in HSE06's gap of 3.01 eV on r²SCAN's structure, has (+2/+1) at 2.62 eV; (+1/0) not settled. That study's energy at a charge of +1 isn't plain r²SCAN's, whose self-interaction tends to spread a carrier. The trapped electron's energy is taken from its orbital, as calculated in the same structure without that carrier.", "At a charge of +2, it has 5 O at 1.89 to 1.99 Å, where Ga had 5 O at 1.91 to 1.97 Å.", "The defect's own relaxation in HSE06 gained 0.05 eV at +2. With self-interaction taken out, the study in r²SCAN traps an electron 0.39 eV from the conduction-band bottom, at a charge of +1. Methods can differ by half an eV or more on such a carrier, even on one structure.", "These further numbers aren't settled. A state at a charge of +1 isn't counted, since a carrier is bound less than in r²SCAN with its self-interaction taken out. If it is counted, then by HSE06's own states, at +2 and +1, (+2/+1) lies 0.09 eV below the conduction-band bottom.", "HSE06 often makes so wide a gap too narrow, by a few tenths of an eV or, in the widest, by over 2 eV, so levels may lie further from one edge or both than is given, and one just inside the true gap may be missed.", "The functionals r²SCAN and DD-RSH-CAM agree that this defect can turn positive (a donor level), and that it is stable at a charge of +2, +1 and 0. A level counts here however deep it is, and needn't dope the crystal. Further charges may be stable in each. The defect has no settled list of charges in HSE06. The one level that can be compared is (+2/+1): r²SCAN and DD-RSH-CAM put it 87% and 85% of the way up their gaps, and differ by 2% of the gap. Levels that aren't settled in r²SCAN, HSE06 or DD-RSH-CAM are left out of this comparison, and the functionals may differ more on those. These results aren't independent: each hybrid starts from r²SCAN's structures and spins and tries no other charge, and r²SCAN takes HSE06's band edges.", "Across a series of dopants on Ga's site in this crystal, r²SCAN and HSE06 agree on the trend of the levels that both give as values. Among 9 dopants, 36 pairs of those levels have the same charges and lie at least 5% of the gap apart in some functional, and both put 36 of these pairs in the same order. That leaves out any level that one of them doesn't settle, on which they may agree less. On whether a dopant can turn positive, negative, both or neither anywhere in the gap, they agree for 14 of the 14 whose stable charges both give. DD-RSH-CAM has too few of those levels to be compared."]}, "run_times": {"this_property": ["Our DFT code, r²SCAN single point (7 atoms, 121 k-points): 4 s on 4 vCPUs (AMD EPYC).", "Our DFT code, HSE06 single point with band energies (7 atoms, 121 k-points, bands at 3 k-points): 31 s on 16 vCPUs (AMD EPYC).", "Our DFT code, r²SCAN single point with band energies (7 atoms, 432 k-points, bands at 4 k-points): 5 s on 4 vCPUs (AMD EPYC).", "Our DFT code, r²SCAN DFPT Γ-point phonons, permittivity and Born charges with their ground state (7 atoms, 256 k-points, further k-points of its own for the field's response): 15 s on 16 vCPUs (AMD EPYC).", "pydefect, finite-size charge corrections, 13 runs: 2 to 3 s each on 4 vCPUs (Intel Xeon), summing to 27 s.", "Its runs, timed or not, include those on the perfect crystal, and the semilocal search for the defect's structures."]}}